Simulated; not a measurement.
{"formula": "C16H8F4N2S2", "space_group": "P2_1/c", "property": "point defect", "of": {"defect": "C vacancy", "site": ["C", "4e", 0.0177, 0.0283, 0.3448]}, "method": {"name": "r²SCAN+rVV10 supercell at one k-point, searched from several starting structures in PBEsol, corrected for its size, and set against HSE06's band edges", "program": "VASP 6.6.1, with our DFT code for the band edges and the permittivity, and pydefect 0.10.1 for the correction"}, "notes": ["The remaining notes are on the crystal's structure and ground state.", "In a crystal of molecules, the gap in r²SCAN+rVV10 was typically 35 to 45% narrower than by G₀W₀ in our tests."], "caution": "Some of these results are doubtful; see the notes after them.", "structure": {"cell": {"a": 5.6, "b": 7.469, "c": 16.938, "beta": 92.32}, "sites": [["C", "4e", 0.0177, 0.0283, 0.3448], ["C", "4e", 0.0308, 0.0474, 0.7287], ["C", "4e", 0.1619, 0.6306, 0.1224], ["C", "4e", 0.2504, 0.0145, 0.7674], ["C", "4e", 0.3259, 0.6333, 0.5126], ["C", "4e", 0.3352, 0.0234, 0.057], ["C", "4e", 0.4118, 0.5953, 0.2305], ["C", "4e", 0.495, 0.6538, 0.4552], ["H", "4e", 0.1026, 0.6293, 0.7442], ["H", "4e", 0.1883, 0.01, 0.3761], ["H", "4e", 0.2959, 0.0734, 0.8245], ["H", "4e", 0.4173, 0.1289, 0.2407], ["N", "4e", 0.3707, 0.6665, 0.1586], ["S", "4e", 0.1014, 0.7069, 0.0242], ["F", "4e", 0.1747, 0.0522, 0.1117], ["F", "4e", 0.5, 0.6978, 0.9114]], "relaxed_in": "r²SCAN+rVV10", "starting_structure": "a measured one from the Crystallography Open Database"}, "values": {"host_band_gap_eV": 3.81, "stable_charges": [0], "transition_levels": [], "formation_energy_with_fermi_level_at_valence_band_top_eV": {"0": 0.54}, "formation_energy_with_fermi_level_in_mid_gap_eV": 0.54, "growth_for_these_energies": {"chemical_potentials_from_elements_at_0_K_eV": {"C": 0.0}, "in_equilibrium_with": ["the phases into which the crystal would decompose, in its place", "elemental C"]}}, "ground_state": {"method": "r²SCAN+rVV10", "program": "our DFT code", "energy_above_hull_meV_per_atom": 362, "magnetic_order": "none"}, "notes_on_the_results": {"notes": ["Charges from +2 to −2 were calculated, in a supercell of 128 atoms whose images lie 9.3 Å apart. There, at one mean-value k-point, away from Γ, VASP relaxed twelve defect structures with PBEsol, and then, with r²SCAN+rVV10, the best at each charge that the defect held. A relaxation stops, often at its first step in the second functional, once it is predicted to gain under 4 meV more in the first or 8 meV in the second, and that gain is counted. One that runs out of steps may have up to 50 meV left. The size correction (after Kumagai and Oba) uses a static permittivity of 3.2 to 3.7 by axis. Of two sites it is on the one that is lowest at a charge of 0, by 0.14 eV in PBEsol. Its other charges were started only there, and on another site its levels may differ. Of the eight sites that C has, only three were calculated.", "Aligned by the mean electrostatic potential, HSE06's valence-band top lies 0.39 eV below r²SCAN+rVV10's, and its conduction-band bottom 0.34 eV above r²SCAN+rVV10's, whose gap is 3.07 eV with the supercell's settings. Unless it is said below, a deep level stays put while those edges move, so its depth changes by that edge's shift.", "The defect is neutral at every Fermi level, with no level in the gap.", "At a charge of 0, one H atom nearby moves 1.8 Å, into the empty site, and then has 1 C at 1.09 Å, while one other H atom moves 1.7 Å, and 3 atoms have between them formed 1 C–H bond of 1.10 Å and 1 C–C bond of 1.50 Å.", "By these energies the crystal can't form from F₂, H₂ and N₂ at 1000 K and 1 bar (−1.09 eV for F, −0.71 eV for H and −1.03 eV for N), so, of the growths that its competing phases allow, the one that needs the least of those gases is taken, whether or not it is the best. These energies put the crystal 361 meV per atom above its competing phases of other formulas, so it is taken as level with them, which narrows the chemical potentials' range or fixes them.", "It didn't settle on every site, so a lower one may have been missed.", "These numbers aren't settled, and are only for information. With the Fermi level at the valence-band top, the formation energy came out at 3.58 eV at a charge of +2.", "With the Fermi level at the valence-band top, the formation energy is 2.03 eV at a charge of +1. By these runs that charge is never stable, and in a larger cell the defect may not keep it.", "No growth is in equilibrium with so unstable a crystal. Its own atoms' chemical potentials are on average 0.36 eV higher than those that are used, and one element's may be many times that, which would shift the formation energies, but not the levels.", "Only the nearest neighbours are listed, so longer bonds may be left out. HSE06 often makes so wide a gap too narrow, by a few tenths of an eV or, in the widest, by over 2 eV, so levels may lie further from one edge or both than is given, and one just inside the true gap may be missed. The edges' error also passes into the formation energies of charged states, and of those with a shallow or localised carrier.", "The remaining notes are on the crystal's structure and ground state.", "Its volume ends 7% smaller than in the measured structure from which it began. The calculation leaves out thermal and zero-point expansion."], "on_the_method": {"known_error": "This sort of defect wasn't checked systematically, but donors' levels deeper than 0.1 eV were 0.4 eV from measured ones on average, and anion vacancies' 0.6 eV; formation energies were 0.5 eV off for Schottky and Frenkel pairs, nearly all in halides, and a like calculation of neutral oxygen vacancies was 0.8 eV off."}}, "run_times": {"this_property": ["Our DFT code, r²SCAN single point, 2 runs (64 atoms): 9 s (12 k-points) and 23 s (70 k-points) on 16 vCPUs (Intel Xeon).", "Our DFT code, r²SCAN single point with band energies, 4 runs (64 atoms): from 18 s (30 k-points, bands at 4 k-points) to 41 s (12 k-points, bands at 57 k-points) on 16 vCPUs (Intel Xeon), summing to 1.8 min.", "Our DFT code, HSE06 single point with band energies (64 atoms, 8 k-points, bands at 2 k-points): 2.0 min on 32 vCPUs (Intel Xeon).", "Our DFT code, r²SCAN DFPT Γ-point phonons, permittivity and Born charges with their ground state (64 atoms, 12 k-points, further k-points of its own for the field's response): 4.2 min on 16 vCPUs (Intel Xeon).", "pydefect, finite-size charge corrections, 10 runs: 2 to 4 s each on 4 vCPUs (AMD EPYC), summing to 29 s.", "Its runs, timed or not, include those on the perfect crystal, and any on an element, but not those behind its hull of competing phases."]}}